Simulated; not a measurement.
{"formula": "SrW2O6", "space_group": "C2/m", "property": "refractive index and optical absorption", "method": {"name": "r²SCAN+U by independent particles, moved to HSE06's gap, without excitons, local fields, phonons or spin–orbit coupling", "program": "dft", "known_error": "We have no test on magnets, and in our tests on 54 other crystals with direct gaps over 1.2 eV, it missed the refractive index measured below the gap by 3% on average."}, "notes": ["In a magnet one shift for all transitions is crude, and those within an ion's own shell, which colour many such crystals, are missing. If p, d or f levels of W form a band edge, spin–orbit coupling mixes them, which can brighten a weak or forbidden transition, though not one that parity forbids, and can shrink the spread between polarisations.", "Spin–orbit coupling, which is left out, may change the gap and this spectrum.", "The onsets share the error of HSE06's gap. In our one test on a magnet of a 4d or 5d metal HSE06's gap was about 2 eV wider than the measured one, and in 44 magnetic insulators of 3d metals it missed by 0.7 eV on average.", "Coordinates of k are in the reciprocal axes of the conventional cell.", "The remaining notes are on the crystal's structure and ground state.", "The gap in r²SCAN+U may be too narrow, but a U on Mo or W can also open a gap in a crystal that is really a metal.", "The magnetic orders were compared without spin–orbit coupling, which is strong on W, and can change which is lowest.", "r²SCAN+U can choose the wrong magnetic order, or give one to a crystal that really has none.", "A U can give moments to a compound with one d electron that really has none, as it does the metal SrVO₃, and VO₂, whose ions really pair."], "caution": "Some of these results are doubtful; see the notes after them.", "structure": {"cell": {"a": 5.12, "b": 9.611, "c": 5.268, "beta": 92.08}, "sites": [["Sr", "2a", 0, 0, 0], ["W", "4h", 0, 0.3416, 0.5], ["O", "4i", 0.3827, 0, 0.7074], ["O", "8j", 0.1911, 0.1863, 0.2993]], "relaxed_in": "r²SCAN+U (U = 3 eV on W)", "starting_structure": "a calculated one from the Alexandria database"}, "values": {"refractive_index_at_long_wavelengths": 2.13, "electronic_permittivity": 4.58, "refractive_index_at_589_nm": 2.51, "refractive_index_at_589_nm_by_polarisation": {"at 14° from c": 2.0, "along b": 2.54, "at 16° from a": 2.98}, "birefringence_at_long_wavelengths": 0.392, "birefringence_at_589_nm": 0.982, "abbe_number": null, "onset_of_direct_absorption_at_1_per_μm_eV": 1.95, "onset_above_band_gap_eV": 0.11, "onset_of_direct_absorption_at_10_per_μm_eV": 2.38, "direct_absorption_at_589_nm_per_μm": 5.7, "efficiency_of_an_ideal_solar_cell_0.5_μm_thick_by_direct_absorption_percent": 21.2}, "ground_state": {"method": "r²SCAN+U", "program": "dft", "energy_above_hull_meV_per_atom": 80, "magnetic_order": "ferromagnetic", "kind_of_order_is_decided_in_this_method": false}, "notes_on_the_results": {"notes": ["Every transition is moved down by 0.11 eV, which makes the least direct gap 1.91 eV, as in HSE06. The band gap in HSE06 is 1.84 eV, and without phonons nothing is absorbed between the two.", "The transition across r²SCAN+U's least direct gap, at the zone-boundary point k = (0.5, 0.5, 0), is weak: its Kane energy 2|p|²/m is 0.06 eV, as a mean over polarisations. The first transition at that point whose mean Kane energy is 1 eV or more lies 2.96 eV higher.", "Some polarisation reaches 1 per μm at 1.91 eV, and each has done so by 4.18 eV. But they don't all reach it at once until 4.53 eV.", "Up to 9 eV, the mean ε₂, smoothed, has peaks of 1.8 at 2.3 eV, 5.7 at 5.5 eV and 5.8 at 8.5 eV.", "Light of 589 nm lies above the direct gap, so the index there is the real part of a complex one, which we haven't tested and which can change fast with the wavelength. The mean index doesn't rise from 656 nm to 486, where it is 2.36 and 2.03, so it has no Abbe number.", "The mean indices, the absorption, its onsets and the efficiency are from n and k averaged over the three principal polarisations, whose permittivities are the eigenvalues of the complex tensor. The electronic permittivity is the mean of those eigenvalues in the static limit, and so needn't be the mean index squared. At 589 nm the three polarisations have indices of 2.00, 2.54 and 2.98, and coefficients 4πk/λ of 0.19, 3.5 and 13 per μm. The onsets that are given for single polarisations are for linear ones, which needn't be these. Where the polarisations differ much, a real film or powder can be far from their mean, depending on its grains' size and orientation.", "Sunlight (AM1.5G) offers 18.6 mA/cm² above the band gap of 1.84 eV, of which a film 500 nm thick on a mirror, with no reflection at its front, absorbs 15.0. With only the radiative loss of a perfect absorber with that gap, a film's efficiency would be 21.2%.", "HSE06 can hold up moments and open a false gap in a compound of a 4d or 5d metal that is really a metal, as many ruthenates and molybdates are.", "The remaining notes are on the crystal's structure and ground state.", "Started from a learned potential's guess instead, DFT relaxes the crystal into another form, with space group C2/m and 14.03 Å³ per atom, which is 4 meV per atom lower.", "Two compounds that might be among its lowest competing phases, W₈O₂₁ (from the Materials Project, space group Pbam, with 116 atoms in its primitive cell) and W₂₅O₇₃ (from the Materials Project, space group P2/c, with 196 atoms in its primitive cell), went uncalculated, so the energy above the hull may be too low.", "The magnetic order is undecided, since the lowest states are too close to rank with confidence.", "The gap depends on the order: in r²SCAN+U and on the same k-points, another state, with opposed spins and no net moment, has a gap that is 0.14 eV wider.", "A U works against bonds between atoms of Mo or W, and favours moments in their place: in our tests with r²SCAN, it removed the pairs of MoO₂'s measured structure, and took the real La₂Mo₂O₇ from 9 to 67 meV per atom above the hull. Here such atoms have moments and lie near enough to bond, so those moments, the structure and any gap may be false, and the crystal may seem more stable than it is."]}, "run_times": {"this_property": ["HSE06 single point with band energies, 2 runs (9 atoms, 4×4×4 k-mesh, bands at 3 k-points, spin-polarised): 61 to 66 s each on 16 vCPUs (AMD EPYC).", "PBEsol+U single point, 2 runs (9 atoms, 3×3×3 k-mesh, spin-polarised): 3 s each on 4 vCPUs (AMD EPYC).", "PBEsol+U search for the lowest filling of the orbitals (9 atoms, 3×3×3 k-mesh, spin-polarised, light settings): 21 s on 4 vCPUs (AMD EPYC).", "r²SCAN+U single point with independent-particle optics, 2 runs (9 atoms, 288 k-points, spin-polarised): 21 s (1 k-point for the optics, 29 empty bands) and 2.6 min (44 empty bands) on 16 vCPUs.", "Together these used 83 vCPU-minutes."]}}